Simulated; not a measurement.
{"formula": "Li2NbF6", "space_group": "P-31m", "property": "effective masses", "method": {"name": "r²SCAN without spin–orbit coupling or phonons, as the bare bands' conductivity masses, averaged over each edge's carriers at 300 K", "program": "The DFT code and BoltzTraP2 26.3.1", "known_error": "We have no test on magnets or on bands as narrow as its electrons' and holes', whose masses depend strongly on the functional, and whose real carriers often hop as small polarons."}, "notes": ["A carrier's mass is the harmonic mean over directions.", "The distance to the next band is the least at one k-point, among the states within 0.1 eV of the edge.", "The masses are averaged over magnetic domains.", "The moments are held in their order, which a real crystal may have lost at 300 K. Another order, even of nearly the same energy, can halve or double a heavy mass.", "Values are capped at 50 mₑ. A heavier mass is only rough, and the interpolation's noise can make it far too light.", "The magnetic cell is 4 times as large as the crystal's primitive cell. That folds the bands, so the next band can be the same one, brought from another wavevector.", "The remaining notes are on the crystal's structure and ground state.", "r²SCAN can choose the wrong magnetic order, or give one to a crystal that really has none."], "caution": "Some of these results are doubtful; see the notes after them.", "values": {"electron_mass_mₑ": 31, "electron_masses_by_direction_mₑ": {"in the ab plane": 25, "along c": "over 50"}, "electron_density_of_states_mass_mₑ": 16, "effective_density_of_conduction_states_at_300_K_per_cm3": 1.6e+21, "distance_to_the_next_conduction_band_of_its_spin_eV": 0.0, "hole_mass_mₑ": "over 50", "hole_masses_by_direction_mₑ": {"in the ab plane": "over 50", "along c": "over 50"}, "hole_density_of_states_mass_mₑ": 20, "effective_density_of_valence_states_at_300_K_per_cm3": 2.3e+21, "distance_to_the_next_valence_band_of_its_spin_eV": 0.0}, "structure": {"cell": {"a": 4.914, "c": 4.628}, "sites": [["Li", "2c", "1/3", "2/3", 0], ["Nb", "1b", 0, 0, 0.5], ["F", "6k", 0.3251, 0, 0.2429]], "relaxed_in": "r²SCAN", "starting_structure": "a measured one from the Crystallography Open Database"}, "ground_state": {"method": "r²SCAN", "program": "dft", "energy_above_hull_meV_per_atom": 2, "magnetic_order": "antiferromagnetic", "kind_of_order_is_decided_in_this_method": false}, "notes_on_the_results": {"notes": ["Electrons: 25.0 mₑ in the ab plane and 56 along c, with a harmonic mean of 30.6. Their density-of-states mass, with all bands and valleys, is 16.1 mₑ. At the edge's own wavevector, the next band of its spin lies 0.07 eV higher. Among the states within 0.1 eV of the edge, that vertical distance falls to zero.", "Holes: 63 mₑ in the ab plane and 68 along c, with a harmonic mean of 64. Their density-of-states mass, with all bands and valleys, is 20.2 mₑ. At the edge's own wavevector, the next band of its spin lies 0.09 eV lower. Among the states within 0.1 eV of the edge, that vertical distance falls to zero.", "The gap of these bands, 0.74 eV, is well under HSE06's, 2.30, so their edges may be other states than the real ones, or have other shapes.", "The remaining notes are on the crystal's structure and ground state.", "The magnetic order is undecided, since the lowest states are too close to rank with confidence.", "In its magnetic order, a distortion strains the crystal by up to 1.5% and shifts atoms by up to 0.02 Å, which is averaged out in the structure that is given.", "Without a U, the gap in r²SCAN of a compound with moments on an open d shell can be several times too narrow."]}, "run_times": {"this_property": ["r²SCAN single point with band energies, 4 runs (36 atoms, 128 k-points, spin-polarised): from 29 s (bands at 58 k-points) to 84 s (bands at 320 k-points) on 16 vCPUs (AMD EPYC), summing to 3.7 min.", "BoltzTraP2, band interpolation and Boltzmann transport (36 atoms, 12 bands, 65 irreducible k-points): 3 s on 4 vCPUs (AMD EPYC).", "Together these used 60 vCPU-minutes."]}}